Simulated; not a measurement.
{"formula": "ErAuSn", "space_group": "P6_3mc", "property": "plasma frequency and Fermi velocity", "method": {"name": "r²SCAN", "program": "Our DFT code and BoltzTraP2 26.3.1", "known_error": "In our tests on 28 metals, its plasma frequencies missed the measured ones by 13% in the median and were mostly too high, most of all in the magnets Fe and FeSn, at 1.7 and 2.6 times the measured."}, "notes": ["BoltzTraP2 interpolated the bands from 308 irreducible k-points. The sums over the Fermi surface are at 300 K, without spin–orbit coupling. The plasma frequency is Drude's, unscreened. All electrons are taken to have one mean free path λ, which isn't calculated. Correlations that make electrons heavier are left out.", "The remaining notes are on the crystal's structure and ground state.", "Er is calculated as trivalent, with its 4f electrons held in the core, so their moment and levels are left out. Its PAW file is pslibrary's, regenerated with an added f projector that was set by agreement with VASP.", "The ground state's values with spin–orbit coupling are our DFT code's without it, plus the changes that VASP finds in r²SCAN, since our DFT code can't add it with our PAW files that hold 4f electrons in the core."], "structure": {"cell": {"a": 4.638, "c": 7.413}, "sites": [["Er", "2a", 0, 0, 0], ["Au", "2b", "1/3", "2/3", 0.1645], ["Sn", "2b", "1/3", "2/3", 0.7728]], "relaxed_in": "r²SCAN", "starting_structure": "a calculated one from the Open Quantum Materials Database"}, "values": {"plasma_frequency_eV": 1.74, "rms_fermi_velocity_1e5_m_per_s": 4.78, "resistivity_times_mean_free_path_1e-16_ohm_m2": 97.9, "lowest_plasma_frequency_eV": 1.14, "highest_plasma_frequency_eV": 1.97, "resistivity_times_mean_free_path_along_best_axis_1e-16_ohm_m2": 80.6, "resistivity_times_mean_free_path_along_worst_axis_1e-16_ohm_m2": 171}, "ground_state": {"method": "r²SCAN", "program": "our DFT code", "energy_above_hull_meV_per_atom": 70, "magnetic_order_without_4f_moments": "none"}, "notes_on_the_results": {"notes": ["The plasma frequency is 1.97 eV in the ab plane and 1.14 along c, with a root mean square of 1.74. On their own k-mesh, these sums have 0.12 states per eV and atom at the Fermi level.", "The resistivity times λ is 80.6 × 10⁻¹⁶ Ω m² in the ab plane and 171 along c, with a harmonic mean of 97.9.", "The remaining notes are on the crystal's structure and ground state.", "The crystal lies 70 meV per atom above another structure of this formula, a measured one (COD 1510129) in space group F-43m."]}, "run_times": {"this_property": ["Our DFT code, r²SCAN single point with band energies, 2 runs (6 atoms, 486 k-points): 17 s (bands at 120 k-points) and 20 s (bands at 56 k-points) on 4 vCPUs (AMD EPYC).", "Our DFT code, r²SCAN single point with band energies, 3 runs (6 atoms, 486 k-points): from 9 s (bands at 320 k-points) to 14 s (bands at 308 k-points) on 16 vCPUs (AMD EPYC), summing to 35 s.", "BoltzTraP2, band interpolation and Boltzmann transport, 3 runs (6 atoms, 3 bands): from 4 s (56 irreducible k-points) to 4 s (308 irreducible k-points) on 4 vCPUs (Intel Xeon), summing to 12 s.", "Together these used 13 vCPU-minutes."]}}